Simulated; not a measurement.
{"formula": "TiPd4Pt3", "space_group": "Immm", "property": "electric field gradients and quadrupole couplings", "method": {"name": "r²SCAN", "program": "our DFT code", "known_error": "These runs use's own PAW data, which differ from the ground state's."}, "notes": ["The gradients are for atoms at rest. Vzz is the tensor's principal value of largest size. A coupling is the size of eQVzz/h, for the isotope's tabulated quadrupole moment Q (Stone, IAEA, INDC(NDS)-0833, 2021). A site's number counts its element's sites in the structure's order.", "Spin–orbit coupling is left out, which can move the gradients at and beside Pt. In our tests it moved some heavy elements' by next to nothing, and Bi's in Bi₂Se₃ by over half."], "caution": "Some of these results are doubtful; see the notes after them.", "values": {"sites": {"Ti": {"Vzz_1e21_V_per_m2": 1.25, "asymmetry": 0.12, "isotope": "49Ti", "quadrupole_coupling_size_MHz": 7.46, "highest_NQR_line_MHz": 1.6}, "Pd1": {"Vzz_1e21_V_per_m2": -0.74, "asymmetry": 0.15, "isotope": "105Pd", "quadrupole_coupling_size_MHz": 11.9, "highest_NQR_line_MHz": 3.54}, "Pd2": {"Vzz_1e21_V_per_m2": -3.45, "asymmetry": 0.4, "isotope": "105Pd", "quadrupole_coupling_size_MHz": 55.1, "highest_NQR_line_MHz": 16.1}, "Pt1": {"Vzz_1e21_V_per_m2": -9.02, "asymmetry": 0.28, "Vzz_axis": "along c"}, "Pt2": {"Vzz_1e21_V_per_m2": -4.91, "asymmetry": 0.33, "Vzz_axis": "along a"}}}, "structure": {"cell": {"a": 3.902, "b": 3.943, "c": 15.586}, "sites": [["Ti", "2a", 0, 0, 0], ["Pd", "4i", 0, 0, 0.2525], ["Pd", "4j", 0.5, 0, 0.122], ["Pt", "2c", 0.5, 0.5, 0], ["Pt", "4j", 0.5, 0, 0.3798]], "relaxed_in": "r²SCAN", "starting_structure": "a guess, made by putting other elements into another crystal's structure, and relaxing or resizing it with learned potentials"}, "ground_state": {"method": "r²SCAN", "program": "our DFT code", "energy_above_hull_meV_per_atom": 0, "magnetic_order": "none"}, "notes_on_the_results": {"notes": ["By Löwdin's projections in our DFT code, Pt1's d orbitals hold 8.94 electrons, and dxy + dx²−y² − (dxz + dyz)/2 − dz² is +0.03, with z along the axis of Vzz; Pt2's d orbitals hold 8.97 electrons, and dxy + dx²−y² − (dxz + dyz)/2 − dz² is +0.03, with z along the axis of Vzz. These counts move charge from anions to cations, so they compare only between sites with like neighbours, and to about 0.03 electron. A positive imbalance makes Vzz more positive, but uneven p orbitals, which aren't counted, often outweigh it.", "The gradient at Pd1, Pd2, Pt1 and Pt2 is what is left of large parts that cancel. In our repeats of gradients over 0.3 × 10²¹ V/m² that passed our other checks, our DFT code's and VASP's sizes differed by over a quarter at 3 of 36 sites of Pd.", "At Ti, Pd1 and Pd2, a coarser mesh of k-points may change the gradient by up to a quarter, or by 0.04 × 10²¹ V/m² where it is small.", "We haven't compared a gradient at Pt1 and Pt2 with measurement, so the known error doesn't cover it."]}, "run_times": {"this_property": ["Our DFT code, r²SCAN single point with electric field gradients (8 atoms, 3,456 k-points): 2.7 min on 4 vCPUs (Intel Xeon).", "Our DFT code, r²SCAN single point with electric field gradients on a coarser k-mesh as a check (8 atoms, 1,600 k-points): 98 s on 4 vCPUs (Intel Xeon).", "Our DFT code, r²SCAN single point (8 atoms, 800 k-points): 47 s on 4 vCPUs (AMD EPYC).", "Together these used 20 vCPU-minutes."]}}